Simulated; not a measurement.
{"material": "amorphous SiO₂/largely crystalline HfO₂ with an oxide layer of 50% Bi and 50% Ca", "family": "dipole layers between amorphous silica and largely crystalline hafnia", "design": {"dopant": "Ca", "codopant": "Bi", "share": 50}, "added_cations_1e14_per_cm2": {"Bi": 3.63, "Ca": 3.63}, "method": "Learned potentials made this structure. NEP89 quenched the two films, and PET-MAD relaxed them, and then, with every mass set to 25 u, melted the middle of the stack at 5000 K, held it at 3200 K for 4.5 ps, cooled it to 1400 K in 9 ps and then to 100 K, and relaxed it. r²SCAN at 500 eV (PAW, Γ point, dipole correction) then relaxed it for up to 12 steps, towards 0.12 eV/Å. Atoms tagged 0 stayed where the potentials put them, and those tagged 2 moved as one body. The undoped stacks' and crystalline oxides' values were calculated beforehand in the DFT code, with the same PAW files. A threshold shift is the vacuum step of a blank, which is the same stack with a layer of HfO₂, less this stack's.", "check_against_measurements": "This method missed its check: for six elements, differences between mean shifts were 0.32 V off, where 0.25 was allowed and predicting no change gives 0.44. That supports a large change's direction, and not its size. The other quantities are unchecked. No measured shift was compared for Bi. No measured shift was compared for Ca.", "limits": "There is no silicon channel, gate metal or fixed charge, and the layer was put at the interface by hand. The potentials have no explicit long-range electrostatics. PET-MAD's energies favour large dipoles more than r²SCAN's do, so it probably exaggerates differences between layers. The slab's free faces can set its gap. The melt's height is fixed by an assumed volume for each oxide, which the added thickness mostly repeats.", "note": "This is one small glass. Its step scatters from glass to glass by 0.6 to 1.2 V, depending on the layer, so only the mean of many is a prediction. A state's shares are as the DFT code divides it among the atoms, and another division would give other shares.", "zero_of_the_shifts": "The blank only adds HfO₂ to HfO₂, which should shift nothing, yet its vacuum step lies 0.26 ± 0.05 V from that of the stack with no layer, for an unknown cause. So the zero of these shifts is unsure by about that much, and those from the blank were mostly more negative than the measured ones.", "threshold_shift_of_all_cells_V": {"mean": -0.897, "standard_error": 0.081, "cells": 127, "mean_from_the_stack_with_no_layer": -0.626}, "r2SCAN": {"vacuum_step_hafnia_less_silica_eV": 0.271, "slab_gap_eV": 2.677, "highest_filled_state_shares": {"O": 0.95, "Si": 0.0, "Hf": 0.05, "Bi": 0.0, "Ca": 0.0}, "lowest_empty_state_shares": {"O": 0.41, "Si": 0.03, "Hf": 0.0, "Bi": 0.55, "Ca": 0.01}, "threshold_shift_V": -1.641, "largest_force_left_eV_per_angstrom": 0.071, "dopants": {"Bi": {"effective_coordination_number": 3.54, "oxygen_bond_angstrom": 2.193, "share_of_its_oxygens_on_Si": 0.29, "share_of_its_oxygens_on_Hf": 0.71}, "Ca": {"effective_coordination_number": 4.57, "oxygen_bond_angstrom": 2.327, "share_of_its_oxygens_on_Si": 0.6, "share_of_its_oxygens_on_Hf": 0.55}}, "Si_O_Si_bridges": 41, "oxygens_on_one_Si": 14, "O_O_bonds": 0}, "structure_from_the_learned_potentials": {"cell_angstrom": [10.5, 10.5, 29.0], "elements": "O O Si O O O O Si Si O O Si O O O Si O O Si Si Si O O Si O O O Si O O Si Si O O O O O Si Si O O O Si Si O O Si O O Si O O O O O O O O O Si O Si Si O O O O Si Si O O Si Hf O O O Hf Hf O O O Hf O Hf O Hf Hf O O Hf Hf O O O O Hf O O O O Hf Hf O Hf Hf O O O O O O O O O Hf Hf Hf Hf O O O O O Hf O O Hf O O O O Hf O O O Hf Hf O O O Hf O O O Bi Ca O O O O O O O Ca O O Ca Bi O Bi Bi Ca", "tags": "100010111010110001101101111100110011101101010001000101011110010100001000112212121111212222222122211212122112112211121222122111111112122211221221111111111111111111", "positions_angstrom": [[9.335, 3.405, 9.752], [0.514, 7.755, 8.072], [7.578, 5.099, 6.111], [5.448, 2.96, 7.465], [8.369, 1.338, 11.022], [6.96, 9.418, 5.893], [8.305, 9.789, 13.107], [7.672, 2.225, 12.224], [3.335, 0.101, 9.538], [1.35, 4.02, 5.526], [9.954, 0.594, 14.572], [0.034, 3.964, 6.511], [0.524, 1.62, 10.567], [1.841, 6.301, 13.117], [3.249, 5.728, 5.756], [6.077, 6.374, 8.364], [7.47, 6.648, 5.537], [9.778, 6.081, 9.701], [9.524, 1.791, 9.986], [3.808, 7.034, 6.521], [5.283, 2.981, 11.002], [6.778, 3.395, 11.461], [5.039, 7.69, 5.692], [4.882, 8.781, 14.418], [0.372, 4.614, 11.636], [6.98, 9.696, 10.735], [5.589, 1.405, 10.596], [7.031, 6.197, 11.478], [6.71, 7.757, 7.797], [0.316, 5.029, 7.702], [6.064, 0.075, 9.75], [1.269, 0.773, 11.719], [4.504, 6.445, 7.895], [2.979, 3.756, 7.598], [4.548, 10.288, 14.926], [2.703, 0.308, 11.053], [8.991, 2.966, 12.839], [4.164, 3.02, 8.422], [9.596, 4.756, 10.623], [10.287, 8.495, 14.33], [4.05, 3.232, 5.274], [1.91, 6.084, 9.592], [5.555, 2.891, 5.858], [9.883, 9.812, 13.556], [9.461, 0.794, 8.705], [3.743, 1.508, 8.83], [9.966, 0.881, 7.175], [4.682, 9.728, 9.657], [0.534, 10.145, 6.862], [2.902, 4.169, 6.006], [2.411, 9.718, 8.602], [6.318, 6.266, 9.999], [6.595, 4.036, 5.346], [4.18, 3.148, 12.121], [0.008, 2.388, 6.898], [5.758, 9.024, 13.04], [7.766, 7.602, 11.918], [1.608, 6.883, 15.766], [6.077, 5.819, 12.72], [0.559, 6.25, 8.713], [9.084, 4.483, 5.945], [7.164, 9.078, 12.212], [1.488, 8.949, 7.516], [4.67, 3.818, 9.73], [8.576, 0.774, 6.365], [6.12, 1.372, 5.683], [6.996, 5.216, 7.646], [7.029, 0.372, 6.619], [2.597, 6.709, 14.509], [2.605, 8.134, 6.63], [6.599, 0.377, 8.244], [6.583, 7.89, 6.173], [10.433, 2.516, 14.082], [2.229, 0.145, 16.928], [6.573, 5.517, 23.718], [1.654, 0.269, 21.912], [3.83, 3.699, 19.405], [2.765, 9.016, 22.194], [3.658, 5.538, 15.058], [9.431, 3.767, 21.714], [3.502, 2.439, 15.116], [9.71, 4.678, 16.425], [6.766, 1.601, 13.387], [9.877, 3.552, 19.696], [4.131, 2.019, 23.683], [9.426, 7.06, 19.473], [0.179, 0.265, 23.299], [4.184, 0.269, 21.718], [9.38, 2.018, 23.674], [2.768, 2.018, 22.203], [8.015, 5.516, 22.19], [9.378, 5.521, 23.67], [6.574, 9.012, 23.719], [3.009, 2.03, 20.123], [1.322, 2.017, 23.726], [5.43, 0.263, 23.303], [4.182, 3.766, 21.719], [0.238, 5.438, 19.758], [0.384, 10.035, 18.611], [6.9, 3.764, 21.912], [1.854, 6.13, 18.475], [5.428, 7.264, 23.297], [8.114, 0.451, 17.925], [5.429, 3.765, 23.304], [8.017, 2.016, 22.196], [8.105, 5.505, 20.074], [2.901, 5.386, 20.043], [1.651, 3.767, 21.913], [3.131, 2.57, 17.695], [0.505, 7.553, 18.361], [9.429, 7.265, 21.707], [6.901, 0.265, 21.909], [8.765, 5.52, 14.77], [3.58, 5.019, 17.618], [7.127, 5.085, 18.347], [0.176, 3.766, 23.302], [2.651, 3.932, 16.119], [2.765, 5.518, 22.197], [1.321, 5.519, 23.72], [9.433, 0.27, 21.712], [3.43, 7.586, 17.928], [4.179, 7.264, 21.713], [6.574, 2.013, 23.723], [2.112, 0.525, 18.934], [8.346, 2.084, 20.111], [0.426, 1.908, 19.428], [9.348, 0.267, 19.506], [4.387, 0.072, 18.362], [2.663, 9.3, 20.022], [0.914, 4.0, 14.987], [8.764, 3.737, 18.009], [0.176, 7.266, 23.294], [8.524, 8.914, 19.98], [1.648, 7.267, 21.902], [4.131, 9.014, 23.669], [8.015, 9.015, 22.189], [4.005, 1.014, 16.496], [5.918, 6.668, 18.42], [6.899, 7.266, 21.901], [1.323, 9.013, 23.719], [4.83, 6.507, 16.773], [9.38, 9.017, 23.664], [4.129, 5.519, 23.674], [1.013, 4.557, 17.436], [6.352, 1.364, 18.833], [7.765, 1.073, 15.651], [8.394, 5.279, 11.58], [6.3, 5.087, 16.361], [5.788, 3.658, 19.037], [3.462, 8.047, 14.102], [9.093, 2.934, 15.579], [5.605, 7.919, 15.558], [1.561, 1.708, 12.997], [4.166, 1.303, 13.226], [8.776, 6.235, 17.632], [5.921, 1.712, 16.784], [0.793, 8.905, 16.531], [2.438, 5.098, 11.401], [0.322, 10.044, 12.215], [4.568, 8.617, 19.443], [6.912, 4.558, 14.342], [10.0, 6.552, 13.24]]}, "structure_after_r2SCAN": {"cell_angstrom": [10.5, 10.5, 29.0], "elements": "O O Si O O O O Si Si O O Si O O O Si O O Si Si Si O O Si O O O Si O O Si Si O O O O O Si Si O O O Si Si O O Si O O Si O O O O O O O O O Si O Si Si O O O O Si Si O O Si Hf O O O Hf Hf O O O Hf O Hf O Hf Hf O O Hf Hf O O O O Hf O O O O Hf Hf O Hf Hf O O O O O O O O O Hf Hf Hf Hf O O O O O Hf O O Hf O O O O Hf O O O Hf Hf O O O Hf O O O Bi Ca O O O O O O O Ca O O Ca Bi O Bi Bi Ca", "tags": "100010111010110001101101111100110011101101010001000101011110010100001000112212121111212222222122211212122112112211121222122111111112122211221221111111111111111111", "positions_angstrom": [[9.357, 3.398, 9.713], [0.514, 7.755, 8.072], [7.578, 5.099, 6.111], [5.448, 2.96, 7.465], [8.39, 1.312, 10.98], [6.96, 9.418, 5.893], [8.349, 9.757, 13.059], [7.706, 2.208, 12.177], [3.359, 0.088, 9.523], [1.35, 4.02, 5.526], [10.01, 0.606, 14.48], [0.034, 3.964, 6.511], [0.565, 1.628, 10.522], [1.892, 6.316, 13.028], [3.249, 5.728, 5.756], [6.077, 6.374, 8.364], [7.47, 6.648, 5.537], [9.78, 6.075, 9.695], [9.55, 1.793, 9.973], [3.808, 7.034, 6.521], [5.308, 2.965, 10.985], [6.811, 3.37, 11.399], [5.039, 7.69, 5.692], [4.942, 8.766, 14.323], [0.393, 4.593, 11.603], [7.034, 9.674, 10.676], [5.59, 1.38, 10.59], [7.053, 6.184, 11.457], [6.71, 7.757, 7.797], [0.316, 5.029, 7.702], [6.082, 0.058, 9.745], [1.296, 0.763, 11.672], [4.504, 6.445, 7.895], [2.979, 3.756, 7.598], [4.628, 10.273, 14.827], [2.732, 0.282, 11.031], [9.038, 2.956, 12.744], [4.164, 3.02, 8.422], [9.611, 4.738, 10.605], [10.37, 8.502, 14.258], [4.05, 3.232, 5.274], [1.911, 6.096, 9.58], [5.555, 2.891, 5.858], [9.929, 9.81, 13.495], [9.461, 0.794, 8.705], [3.743, 1.508, 8.83], [9.966, 0.881, 7.175], [4.703, 9.711, 9.629], [0.534, 10.145, 6.862], [2.902, 4.169, 6.006], [2.411, 9.718, 8.602], [6.315, 6.257, 9.987], [6.595, 4.036, 5.346], [4.204, 3.143, 12.093], [0.008, 2.388, 6.898], [5.789, 8.998, 12.926], [7.818, 7.583, 11.854], [1.685, 6.848, 15.681], [6.114, 5.81, 12.699], [0.559, 6.25, 8.713], [9.084, 4.483, 5.945], [7.215, 9.056, 12.154], [1.488, 8.949, 7.516], [4.689, 3.812, 9.718], [8.576, 0.774, 6.365], [6.12, 1.372, 5.683], [6.996, 5.216, 7.646], [7.029, 0.372, 6.619], [2.671, 6.697, 14.422], [2.605, 8.134, 6.63], [6.599, 0.377, 8.244], [6.583, 7.89, 6.173], [10.483, 2.539, 14.002], [2.384, 0.14, 16.806], [6.749, 5.52, 23.578], [1.83, 0.272, 21.772], [3.991, 3.704, 19.286], [2.941, 9.019, 22.054], [3.745, 5.533, 14.93], [9.607, 3.771, 21.574], [3.614, 2.426, 14.997], [9.86, 4.721, 16.324], [6.812, 1.572, 13.331], [10.04, 3.562, 19.568], [4.307, 2.022, 23.542], [9.59, 7.073, 19.355], [0.355, 0.269, 23.159], [4.36, 0.273, 21.578], [9.556, 2.022, 23.533], [2.944, 2.022, 22.063], [8.191, 5.52, 22.05], [9.554, 5.525, 23.529], [6.751, 9.015, 23.578], [3.188, 2.032, 19.984], [1.498, 2.02, 23.586], [5.606, 0.267, 23.163], [4.358, 3.769, 21.579], [0.398, 5.447, 19.63], [0.535, 10.065, 18.465], [7.076, 3.768, 21.771], [1.995, 6.126, 18.36], [5.604, 7.267, 23.156], [8.249, 0.454, 17.807], [5.605, 3.768, 23.164], [8.193, 2.019, 22.056], [8.263, 5.51, 19.932], [3.068, 5.387, 19.906], [1.827, 3.77, 21.773], [3.264, 2.57, 17.568], [0.67, 7.571, 18.26], [9.605, 7.269, 21.567], [7.077, 0.269, 21.769], [8.891, 5.526, 14.656], [3.716, 5.012, 17.482], [7.286, 5.089, 18.231], [0.352, 3.77, 23.162], [2.77, 3.918, 16.005], [2.941, 5.522, 22.056], [1.497, 5.523, 23.58], [9.609, 0.274, 21.571], [3.59, 7.576, 17.815], [4.355, 7.268, 21.572], [6.75, 2.016, 23.582], [2.268, 0.531, 18.817], [8.5, 2.101, 19.956], [0.588, 1.92, 19.321], [9.507, 0.274, 19.38], [4.536, 0.072, 18.244], [2.817, 9.292, 19.89], [1.027, 3.98, 14.872], [8.918, 3.756, 17.875], [0.352, 7.27, 23.154], [8.701, 8.92, 19.832], [1.824, 7.27, 21.762], [4.307, 9.018, 23.529], [8.191, 9.019, 22.048], [4.146, 1.024, 16.394], [6.083, 6.675, 18.285], [7.075, 7.269, 21.761], [1.499, 9.017, 23.578], [4.961, 6.494, 16.672], [9.556, 9.021, 23.524], [4.306, 5.523, 23.534], [1.153, 4.539, 17.324], [6.5, 1.366, 18.744], [7.876, 1.067, 15.592], [8.406, 5.254, 11.55], [6.429, 5.074, 16.246], [5.947, 3.659, 18.903], [3.511, 8.05, 14.016], [9.165, 2.963, 15.468], [5.699, 7.903, 15.433], [1.612, 1.684, 12.944], [4.159, 1.262, 13.146], [8.932, 6.244, 17.488], [6.052, 1.721, 16.696], [0.937, 8.917, 16.444], [2.465, 5.071, 11.372], [0.337, 10.036, 12.131], [4.725, 8.622, 19.327], [7.049, 4.531, 14.273], [10.051, 6.596, 13.129]]}, "run_times": ["melt and quench of 2 cells with the learned potential PET-MAD, 64 runs (162 atoms): 3,067 to 6,773 s each on 4 vCPUs (AMD EPYC, Intel Xeon).", "r²SCAN relaxation, 128 runs (162 atoms): 112 to 903 s each on 16 vCPUs (AMD EPYC, Intel Xeon).", "HSE06 single point, 4 runs (162 atoms): 463 to 796 s each on 16 vCPUs (AMD EPYC)."]}